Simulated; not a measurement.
{"formula": "Ba5SrIn6", "space_group": "Immm", "property": "magnetic ground state among collinear orders", "method": {"name": "r²SCAN", "program": "dft", "known_error": "On metals with no moment on V to Ni or in an f shell in our tests, it told rightly whether a magnet has a net moment or is an antiferromagnet in 4 of 7, gave moments to 7 of 18 that have no magnetic order, and made weak magnets' moments several times too large. Its competing phases and elements may have used any of our builds. Put on one zero, their energies agreed within 0.13 meV per atom in nine of ten, but about one magnetic run in fifty ended in another state."}, "notes": ["The moments are spins alone, and a site's is that within a sphere whose radius is about 0.4 of its atom's shortest bond.", "A label such as In1 counts that element's sites, in the structure's order."], "caution": "Some of these results are doubtful; see the notes after them.", "values": {"magnetic_order": "antiferromagnetic", "kind_of_order_is_decided_in_this_method": true, "net_moment_μB_per_formula_unit": 0.0, "site_moments_μB": {"In1": [0.22, -0.22], "In2": [0.28, -0.28]}, "list_of_orders": [{"order": "the ground state's order (spins opposed in all of the In1–In1 pairs at 3.39 Å)", "energy_meV_per_magnetic_atom": -6.6}, {"order": "no moments", "energy_meV_per_magnetic_atom": 0}]}, "structure": {"cell": {"a": 6.066, "b": 8.309, "c": 18.131}, "sites": [["Ba", "2a", 0, 0, 0], ["Ba", "4i", 0, 0, 0.3204], ["Ba", "4j", 0.5, 0, 0.1579], ["Sr", "2d", 0.5, 0, 0.5], ["In", "4h", 0, 0.2077, 0.5], ["In", "8l", 0, 0.2775, 0.1614]], "relaxed_in": "r²SCAN", "starting_structure": "a calculated one from the Alexandria database"}, "ground_state": {"method": "r²SCAN", "program": "dft", "energy_above_hull_meV_per_atom": 41}, "notes_on_the_results": {"notes": ["By their coarse meshes of k-points, the list's energies can be several meV off.", "Spins are opposed in all of the In1–In1 pairs at 3.45 Å and in all of the In2–In2 pairs at 3.70 Å. The spins form alternating (110) layers, 2.5 Å apart. Only some starts reach its moments, and DFT often gives such a metal moments that the real one lacks, so this one's may not be real.", "This is the lowest state found from 18 collinear starts. The list's distances and energies, per In, are from rougher runs with fewer k-points, on the structure relaxed from parallel spins. With the two compared states relaxed and with the full k-points, this state lies 8.9 meV per In below the state without moments."]}}